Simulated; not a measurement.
{"formula": "CaCoTe2O8", "space_group": "Cmmm", "property": "magnetic ground state among collinear orders", "method": {"name": "r²SCAN+U (U = 2.3 eV on Co)", "program": "dft", "known_error": "On oxides and halides with a U in our tests, it told rightly whether a magnet has a net moment or is an antiferromagnet in 158 of 184, missed measured ordered moments by 0.3 μB on average, and gave an order to 10 of 11 that really have none. Its competing phases and elements may have used one too. Put on one zero, their energies agreed within 0.13 meV per atom in nine of ten, but about one magnetic run in fifty ended in another state."}, "notes": ["The moments are spins alone, and a site's is that within a sphere whose radius is about 0.4 of its atom's shortest bond.", "The values with spin–orbit coupling rest on a further run, with no atom moved and the spins started along c. All the others leave it out.", "In our tests on oxides, the gap in r²SCAN with a U missed measured ones by 0.5 eV on average, and was about as often too wide as too narrow."], "caution": "Some of these results are doubtful; see the notes after them.", "structure": {"cell": {"a": 6.622, "b": 7.125, "c": 6.241}, "sites": [["Ca", "2a", 0, 0, 0], ["Co", "2d", 0, 0, 0.5], ["Te", "4l", 0, 0.5, 0.2549], ["O", "4i", 0, 0.3264, 0], ["O", "4j", 0, 0.3153, 0.5], ["O", "8o", 0.2202, 0, 0.2642]], "relaxed_in": "r²SCAN+U (U = 2.3 eV on Co)", "starting_structure": "a calculated one from the Alexandria database"}, "values": {"magnetic_order": "antiferromagnetic", "kind_of_order_is_decided_in_this_method": true, "net_moment_μB_per_formula_unit": 0.0, "site_moments_μB": {"Co": [2.63, -2.63]}, "with_spin_orbit": {"sizes_of_spin_moments_μB": {"Co": 2.63}}, "without_it_on_the_same_k_points": {"sizes_of_spin_moments_μB": {"Co": 2.63}}, "list_of_orders": [{"order": "the ground state's order (spins opposed in half of the Co–Co pairs at 4.86 Å and none at 6.24 Å)", "energy_meV_per_magnetic_atom": -3.5}, {"order": "spins opposed in half of the Co–Co pairs at 4.86 Å and all at 6.24 Å", "energy_meV_per_magnetic_atom": -3.3}, {"order": "spins opposed in all of the Co–Co pairs at 4.86 Å and all at 6.24 Å", "energy_meV_per_magnetic_atom": -1.9}, {"order": "spins opposed in all of the Co–Co pairs at 4.86 Å and none at 6.24 Å", "energy_meV_per_magnetic_atom": -1.3}, {"order": "parallel spins", "energy_meV_per_magnetic_atom": 0}]}, "ground_state": {"method": "r²SCAN+U", "program": "dft", "energy_above_hull_meV_per_atom": 109}, "notes_on_the_results": {"notes": ["By their coarse meshes of k-points, the list's energies can be several meV off.", "Spins are opposed in half of the Co–Co pairs at 4.86 Å and in none at 6.24 Å. The spins form alternating (110) layers, 4.9 Å apart.", "This is the lowest state found from seven collinear starts. The list's distances and energies, per Co, are from rougher runs with fewer k-points, on the structure relaxed from parallel spins. With the full k-points, and relaxed only where that promised a gain, this state lies 3.4 meV per Co below parallel spins. Relaxing this order promised next to no gain, so its structure is the one to which the parallel start relaxed. The list leaves out further states, from −0.5 up.", "The electrons with a U may settle in several states, and this is the lowest that a search found in this cell."]}}